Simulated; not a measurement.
{"formula": "RbTlGa2Br8", "space_group": "R-3", "property": "Bader charges", "method": {"name": "r²SCAN+rVV10, with Bader's analysis of the density", "program": "our DFT code", "known_error": "In our tests on over 100 crystals, our DFT code's and VASP's mean charges of an element differed by 0.01 e in the median, and by about 0.3 e at most, in perchlorates, where our DFT code's match a calculation with all the electrons."}, "notes": ["A Bader charge is not an oxidation state: in a salt it's usually smaller, and in an alloy it also counts how the atoms share the space.", "Our own script averages the atoms' charges, and gives any maximum of the density on a bond between two like atoms of a non-metal or metalloid to those atoms.", "The values leave out spin–orbit coupling.", "The remaining notes are on the crystal's structure and ground state.", "Without spin–orbit coupling, the gap in r²SCAN+rVV10 of a halide of Tl or Pb is typically about 10% too narrow.", "With spin–orbit coupling a gap in r²SCAN+rVV10 is usually too narrow, so it needn't be nearer the real one than the gap without."], "values": {"mean_charges_e": {"Rb": 0.88, "Tl": 0.73, "Ga": 1.4, "Br": -0.55}, "mean_basin_volumes_Å3": {"Rb": 30.8, "Tl": 33.8, "Ga": 12.6, "Br": 39.8}}, "structure": {"cell": {"a": 7.022, "c": 28.745}, "sites": [["Rb", "3a", 0, 0, 0], ["Tl", "3b", 0, 0, 0.5], ["Ga", "6c", 0, 0, 0.2583], ["Br", "6c", 0, 0, 0.3392], ["Br", "18f", 0.0082, 0.3991, 0.5642]], "relaxed_in": "r²SCAN+rVV10", "starting_structure": "a calculated one from the Alexandria database"}, "ground_state": {"method": "r²SCAN+rVV10", "program": "our DFT code", "energy_above_hull_meV_per_atom": 13, "magnetic_order": "none"}, "run_times": {"this_property": ["Our DFT code, r²SCAN+rVV10 single point with Bader charges (12 atoms, 108 k-points): 17 s on 16 vCPUs (Intel Xeon)."]}}